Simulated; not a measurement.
{"formula": "NaSbSeS", "space_group": "R3m", "property": "relaxed structure and formation energy", "method": {"name": "r²SCAN", "program": "dft", "known_error": "On compounds other than oxides and halides in our tests, it missed measured formation enthalpies by 0.06 eV per atom and volumes by 1.6% on average. Its competing phases and elements may have used any of our builds. Put on one zero, their energies agreed within 0.13 meV per atom in nine of ten, but about one magnetic run in fifty ended in another state."}, "notes": ["A learned potential took the relaxation's first steps, and DFT finished it. No distortion of lower symmetry was looked for, except any that an order of spins or orbitals brings, so the crystal may be unstable against one.", "The values with spin–orbit coupling rest on a further run, with no atom moved. All the others leave it out.", "The hull is built from a list of measured and predicted phases of these elements, in the same method. Most of those were relaxed by a learned potential and then loosely by DFT, which in a few left the potential's cell as it was.", "The formation energy is relative to bcc Na, rhombohedral Sb, trigonal Se and orthorhombic S₈.", "Our list of phases has no other structure of this formula, so none was compared.", "With spin–orbit coupling a gap in r²SCAN is usually too narrow, so it needn't be nearer the real one than the gap without."], "caution": "Some of these results are doubtful; see the notes after them.", "values": {"formation_energy_eV_per_atom": -0.731, "energy_above_hull_meV_per_atom": 52, "cohesive_energy_eV_per_atom": 3.01, "band_gap_eV": 1.11, "gap_is_direct": false, "least_direct_gap_eV": 1.36, "density_g_per_cm3": 4.37, "volume_Å3_per_atom": 24.31, "magnetic_order": "none", "formation_energy_with_spin_orbit_eV_per_atom": -0.723, "band_gap_with_spin_orbit_eV": 1.0, "least_direct_gap_with_spin_orbit_eV": 1.27, "dimensions_of_bonding": 3, "is_polar": true, "nearest_neighbours_Å": {"Sb–S": 2.8, "Sb–Se": 2.87, "Na–S": 2.9}, "neighbours": {"Na": "3 S at 2.90 Å and 3 Se at 3.04 Å [NaS₃Se₃ octahedron, angles 83 to 94°]", "Sb": "3 S at 2.80 Å and 3 Se at 2.87 Å [SbS₃Se₃ octahedron]", "Se": "3 Sb at 2.87 Å and 3 Na at 3.04 Å", "S": "3 Sb at 2.80 Å and 3 Na at 2.90 Å"}, "lowest_mixture_of_other_formulas": [{"formula": "NaSbS2", "space_group": "C2/c", "share_of_atoms": 0.5, "formation_energy_eV_per_atom": -0.808, "structure_is_from": "the Materials Project"}, {"formula": "NaSbSe2", "space_group": "C2/c", "share_of_atoms": 0.5, "formation_energy_eV_per_atom": -0.758, "structure_is_by_analogy": true}], "energy_above_that_mixture_meV_per_atom": 52}, "structure": {"cell": {"a": 4.042, "c": 20.616}, "sites": [["Na", "3a", 0, 0, 0], ["Sb", "3a", 0, 0, 0.4914], ["Se", "3a", 0, 0, 0.2391], ["S", "3a", 0, 0, 0.7499]], "relaxed_in": "r²SCAN", "before_relaxation": {"source": "a calculated one from the Alexandria database", "space_group": "R3m", "cell": {"a": 4.065, "c": 20.845}, "sites": [["Na", "3a", 0, 0, 0], ["Sb", "3a", 0, 0, 0.4909], ["Se", "3a", 0, 0, 0.2381], ["S", "3a", 0, 0, 0.7502]]}}, "notes_on_the_results": {"notes": ["Through its 3 Se and 3 S, Na shares edges with 6 Na and 6 Sb, and corners with 6 Sb. Through its 3 Se and 3 S, Sb shares edges with 6 Na and 6 Sb, and corners with 6 Na.", "No moments survive from a start with parallel spins.", "The band gap is indirect, from a point near k = (0.18, 0.18, 0) to the zone-boundary point k = (0, 0, 1.5). The least direct gap lies at the zone-boundary point k = (0, 0, 1.5). Here k is in the reciprocal axes of the conventional cell.", "Without spin–orbit coupling, a narrow gap in r²SCAN of a compound of Sb, Te, Hg or Tl can be too wide as well as too narrow."]}, "run_times": {"relaxation_and_ground_state": ["The learned potential PET-MAD, first guess at the structure, which DFT may not use (4 atoms): 18 s on 4 vCPUs (Intel Xeon).", "r²SCAN single point, 3 runs (4 atoms): from 5 s (64 k-points) to 12 s (108 k-points, spin-polarised) on 4 vCPUs (Intel Xeon), summing to 25 s.", "r²SCAN relaxation (4 atoms, 108 k-points, 6 steps): 10 s on 4 vCPUs (Intel Xeon).", "r²SCAN single point with band energies, 3 runs (4 atoms, 108 k-points): from 6 s (bands at 23 k-points) to 9 s (bands at 68 k-points) on 4 vCPUs (Intel Xeon), summing to 22 s.", "r²SCAN+SOC single point with band energies (4 atoms, 64 k-points, bands at 11 k-points): 9 s on 4 vCPUs (Intel Xeon).", "r²SCAN+SOC single point with band energies (4 atoms, 64 k-points, with a search for the band edges over many further k-points): 5 s on 16 vCPUs (Intel Xeon).", "Together these used 6.9 vCPU-minutes."]}}